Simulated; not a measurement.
{"molecule": "Ru(cod)(CO)", "what": "How carbonyl(1,5-cyclooctadiene)ruthenium ionises, takes up an electron and breaks into ions, in the gas", "formula": "C9H12ORu", "ligands": {"cod": "1,5-cyclooctadiene", "CO": "carbonyl"}, "about": "Each species is calculated as one molecule in vacuum, in its lowest form found. Molecules are chosen to fill series, and some have never been made.", "series": ["The ions of Ru(CO)L (L neutral), in the gas", "The ions of Ru(cod)L (L neutral), in the gas", "The ions of Ru(cod)(CO)ₙ, in the gas", "Ions by the loss of L from Ru(CO)L (L neutral), in the gas", "Ions by the loss of cod from Ru(cod)L (L neutral), in the gas", "Ions by the loss of cod from Ru(cod)(CO)ₙ, in the gas", "Ions by the loss of CO from Ru(CO)L (L neutral), in the gas", "Ions by the loss of L from Ru(cod)L (L neutral), in the gas", "Ions by the loss of CO from Ru(cod)(CO)ₙ, in the gas"], "method": {"program": "PySCF 2.15.1, with density fitting. Our own code converges most of its orbitals, by direct minimisation, moves the atoms, and does some of its sums in a faster order.", "structures": "Relaxed in ωB97X-D3(BJ) and def2-TZVP (def2-SVP on C and H past 12 atoms), with core potentials beyond Kr, and with diffuse s and p functions for an anion. Differences of its forces gave the harmonic vibrations. Hirshfeld's charges and spins rest on spherical, spin-restricted Hartree–Fock atoms in their ground configurations, with fractional fillings.", "search": "A neutral's shapes, conformers and spins were searched with the learned potential OrbMol-v2, and then with DFT. Each ion was relaxed in its likely spins, first in def2-SVP, from the neutral's structure, from forms that the potential proposed and, with up to 8 atoms, from stretched and bent ones. It's the lowest form that any start reached, even if its bonds changed. Other isomers weren't searched for, and may lie lower.", "energies": "Differences of single points on those structures, with all electrons and scalar relativity (X2C), in x2c-TZVPPall with diffuse s, p and d functions (on H, x2c-TZVPall with a diffuse s). Each electronic state is the lowest found in ωB97X-D3(BJ), and the other methods start from it. Open shells are unrestricted, and so is a singlet where that was found to lower it. The main method is ωB97M-V, whose VV10 term is added after convergence, and B2GP-PLYP is a double hybrid. Each species has the spin that is lowest in ωB97M-V, unless all three other functionals put another lower. PBE0, and r²SCAN more so, tend to spread a hole or an extra electron too widely, which makes such ions too stable. An anion counts only if it holds its electron, in ωB97M-V and at its own structure, since the energy of one that doesn't depends on the basis.", "shared_terms": "Every method's value includes the same spin–orbit shift, from two-component X2C with Boettger's screening, in a split-valence basis, with 30% exact and 70% non-collinear Slater exchange, whose spin part is scaled where a transition metal's spin would otherwise change. In tests that scaling itself lowered a state by up to 0.14 eV (2% of an ionisation energy), and which states had it isn't recorded. The shift can also miss much of a degenerate level's lowering, which matters most in small radicals of heavy metals. Adiabatic values and thresholds are for 0 K, with the same unscaled zero-point energies. Vertical ones have none. An affinity is positive where the anion lies below the neutral.", "neutrals_whose_search_was_refined_in_PBE0-D3(BJ)_in_dft": ["cod", "Ru(cod)", "CO"]}, "checks_against_measurements": ["On 24 measured vertical ionisation energies of transition metals' compounds (d⁰ and d¹⁰ halides and oxides, metallocenes and two carbonyls), ωB97M-V is off by a mean of 0.22 eV (2.3%), which passes the limit of 5% that was set beforehand, as do its trends. It had no case like this one, so this counts as unchecked.", "On 23 measured adiabatic ionisation energies of transition metals' compounds (small oxides, carbonyls, Cp compounds and three monofluorides), ωB97M-V is off by a mean of 0.22 eV (2.9%), which passes the limit of 5% that was set beforehand, as do its trends. It had no case like this one, so this counts as unchecked.", "On 36 measured adiabatic electron affinities of transition metals' compounds (mostly oxides and carbonyls, with only two halides), ωB97M-V is off by a mean of 0.20 eV (9.8%), which passes the limit of 12% that was set beforehand, as do its trends. It had no case like this one, so this counts as unchecked.", "On 14 measured vertical detachment energies (two thirds of them of metal halides' closed-shell anions), ωB97M-V is off by a mean of 0.13 eV (2.7%), but that is too few to judge. It gave no value for 1 more. Its mean signed error is -2.0%, and its largest is 0.22 eV. Its differences between related molecules are 17% off, and 5 of the 5 that are clearly not zero have the right sign. The other methods' mean errors are PBE0-D3(BJ) 11.1% on 14, r²SCAN-D4 15.0% on 14, B2GP-PLYP-D3(BJ) 5.4% on 14, CCSD(T) 1.2% on 14.", "On 16 measured thresholds of dissociative ionisation (of halomethanes, three hydrides and three carbonyls), ωB97M-V is off by a mean of 0.25 eV (2.1%), which passes the limit of 3% that was set beforehand, as do its trends. It had no case like this one, so this counts as unchecked.", "Vertical affinities and the other thresholds have no check of their own."], "check_of_the_search": "120 of these molecules, of up to 25 atoms, were drawn at random and calculated again from other starts, with twice the search. Of 63 main-group ones, 59 kept their ionisation energies and adiabatic affinity within 0.05 eV (about 0.5% of an ionisation energy), and in 1 a value changed by over 0.2 eV or only one search found the ion. Of 57 with a transition metal, 54 kept their ionisation energies and adiabatic affinity within 0.05 eV (about 0.5% of an ionisation energy), and in none a value changed by over 0.2 eV or only one search found the ion.", "check_in_a_second_code": "Psi4 1.11 repeated ωB97M-V's single points for 56 small molecules drawn at random, from its own first guess and with no search for the electronic state. Of 99 adiabatic ionisation energies and affinities, 88 agree within 0.02 eV (about 0.2% of an ionisation energy, or 1% of an affinity), and 9 differ by over 0.1 eV. In 8 of those Psi4's total energies are the higher, as they would be if it stopped in a higher state. The median difference is 0.3 meV. ", "doubts": ["Some of these results are doubtful; see the notes after them."], "ionisation": {"vertical_ionisation_energy": {"eV": {"ωB97M-V": 6.68, "PBE0-D3(BJ)": 6.71, "r²SCAN-D4": 6.79, "B2GP-PLYP-D3(BJ)": 7.07}, "agreement": "They agree on its sign, and span 0.39 eV (6% of ωB97M-V's).", "of_which_eV": {"spin–orbit": -0.01}}, "adiabatic_ionisation_energy": {"eV": {"ωB97M-V": 6.09, "PBE0-D3(BJ)": 6.21, "r²SCAN-D4": 6.33, "B2GP-PLYP-D3(BJ)": 6.6}, "agreement": "They agree on its sign, and span 0.51 eV (8% of ωB97M-V's).", "of_which_eV": {"zero-point": 0.04, "spin–orbit": -0.01}}, "the_ion's_relaxation_from_the_neutral's_structure_in_ωB97M-V_eV": -0.62, "the_orbital_that_is_emptied_in_ωB97M-V": {"percent_on": {"Ru 4d": 84, "C 2p": 9}, "rms_radius_Å": 1.3, "without_that_electron_it_is_a": "doublet"}}, "attachment": {"vertical_electron_affinity": {"eV": {"ωB97M-V": 0.47, "PBE0-D3(BJ)": 0.56, "r²SCAN-D4": 0.66, "B2GP-PLYP-D3(BJ)": 0.64}, "agreement": "They agree on its sign, and span 0.19 eV (40% of ωB97M-V's).", "of_which_eV": {"spin–orbit": 0.0}}, "adiabatic_electron_affinity": {"eV": {"ωB97M-V": 0.82, "PBE0-D3(BJ)": 0.87, "r²SCAN-D4": 0.96, "B2GP-PLYP-D3(BJ)": 0.9}, "agreement": "They agree on its sign, and span 0.14 eV (17% of ωB97M-V's).", "of_which_eV": {"zero-point": 0.09, "spin–orbit": 0.0}}, "anion's_vertical_detachment_energy": {"eV": {"ωB97M-V": 1.16, "PBE0-D3(BJ)": 1.21, "r²SCAN-D4": 1.25, "B2GP-PLYP-D3(BJ)": 1.24}, "agreement": "They agree on its sign, and span 0.09 eV (8% of ωB97M-V's).", "of_which_eV": {"spin–orbit": 0.0}}, "the_ion's_relaxation_from_the_neutral's_structure_in_ωB97M-V_eV": -0.26, "the_extra_electron's_orbital_in_the_relaxed_anion_in_ωB97M-V": {"percent_on": {"Ru 4d": 46, "C 2p": 36, "O 2p": 5, "beyond the free atoms' filled and partly filled shells": 6}, "rms_radius_Å": 1.9, "without_that_electron_it_is_a": "singlet"}}, "breaking": {"a_threshold_is": "The least energy that an electron has to bring, for two parts at rest in their lowest forms. An ion can appear later than that, since no barrier or rate of breaking is calculated, and attachment happens only at the molecule's resonances, which aren't calculated either. A negative threshold means that the step gives out energy. To break a bond into neutrals or an ion pair, an electron usually has to excite the molecule first, which can take several eV more than the energy given. Only the breaks that are listed were calculated, and another, such as one within a ligand or the loss of H2 or HX, may need less.", "breaks": [{"parts": [{"species": "Ru(CO)", "name": "carbonylruthenium", "spins": {"Ru(CO)": "triplet", "Ru(CO)⁺": "quartet", "Ru(CO)⁻": "doublet"}, "in_ωB97M-V_eV": {"adiabatic ionisation energy": 7.4, "adiabatic electron affinity": 0.92}}, {"species": "cod", "name": "1,5-cyclooctadiene", "spins": {"cod": "singlet", "cod⁺": "doublet"}, "in_ωB97M-V_eV": {"adiabatic ionisation energy": 8.54}, "notes": ["No form of cod⁻ was found that holds its electron and lies less than 1 eV above cod, in ωB97X-D3(BJ) and without zero-point energy."]}], "thresholds": [{"bond dissociation energy at 0 K": "Ru(cod)(CO) → Ru(CO) + cod", "eV": {"ωB97M-V": 2.49, "PBE0-D3(BJ)": 2.73, "r²SCAN-D4": 2.92, "B2GP-PLYP-D3(BJ)": 3.18}, "agreement": "They agree on its sign, and span 0.69 eV (28% of ωB97M-V's).", "of_which_eV": {"zero-point": -0.06, "spin–orbit": -0.03}}, {"dissociative ionisation": "e⁻ + Ru(cod)(CO) → Ru(CO)⁺ + cod + 2 e⁻", "eV": {"ωB97M-V": 9.88, "PBE0-D3(BJ)": 10.31, "r²SCAN-D4": 10.72, "B2GP-PLYP-D3(BJ)": 10.86}, "agreement": "They agree on its sign, and span 0.98 eV (10% of ωB97M-V's).", "of_which_eV": {"zero-point": -0.06, "spin–orbit": -0.02}, "dissociation_energy_of_Ru(cod)(CO)⁺_into_these_in_ωB97M-V_eV": 3.79}, {"dissociative ionisation": "e⁻ + Ru(cod)(CO) → Ru(CO) + cod⁺ + 2 e⁻", "eV": {"ωB97M-V": 11.02, "PBE0-D3(BJ)": 11.06, "r²SCAN-D4": 11.16, "B2GP-PLYP-D3(BJ)": 11.7}, "agreement": "They agree on its sign, and span 0.68 eV (6% of ωB97M-V's).", "of_which_eV": {"zero-point": -0.12, "spin–orbit": -0.03}, "dissociation_energy_of_Ru(cod)(CO)⁺_into_these_in_ωB97M-V_eV": 4.93}, {"dissociative attachment": "e⁻ + Ru(cod)(CO) → Ru(CO)⁻ + cod", "eV": {"ωB97M-V": 1.57, "PBE0-D3(BJ)": 1.69, "r²SCAN-D4": 1.72, "B2GP-PLYP-D3(BJ)": 2.11}, "agreement": "They agree on its sign, and span 0.54 eV (34% of ωB97M-V's).", "of_which_eV": {"zero-point": -0.06, "spin–orbit": -0.04}, "dissociation_energy_of_Ru(cod)(CO)⁻_into_these_in_ωB97M-V_eV": 2.39}, {"ion pair": "e⁻ + Ru(cod)(CO) → Ru(CO)⁻ + cod⁺ + e⁻", "eV": {"ωB97M-V": 10.11, "PBE0-D3(BJ)": 10.03, "r²SCAN-D4": 9.97, "B2GP-PLYP-D3(BJ)": 10.63}, "agreement": "They agree on its sign, and span 0.66 eV (7% of ωB97M-V's).", "of_which_eV": {"zero-point": -0.13, "spin–orbit": -0.04}}]}, {"parts": [{"species": "Ru(cod)", "name": "(1,5-cyclooctadiene)ruthenium", "spins": {"Ru(cod)": "singlet", "Ru(cod)⁺": "doublet", "Ru(cod)⁻": "doublet"}, "in_ωB97M-V_eV": {"adiabatic ionisation energy": 6.08, "adiabatic electron affinity": 0.03}}, {"species": "CO", "name": "carbon monoxide", "spins": {"CO": "singlet", "CO⁺": "doublet"}, "in_ωB97M-V_eV": {"adiabatic ionisation energy": 14.21}, "notes": ["No form of CO⁻ was found that holds its electron and lies less than 1 eV above CO, in ωB97X-D3(BJ) and without zero-point energy."]}], "thresholds": [{"bond dissociation energy at 0 K": "Ru(cod)(CO) → Ru(cod) + CO", "eV": {"ωB97M-V": 1.5, "PBE0-D3(BJ)": 1.84, "r²SCAN-D4": 2.05, "B2GP-PLYP-D3(BJ)": 1.92}, "agreement": "They agree on its sign, and span 0.55 eV (37% of ωB97M-V's).", "of_which_eV": {"zero-point": -0.11, "spin–orbit": 0.0}}, {"dissociative ionisation": "e⁻ + Ru(cod)(CO) → Ru(cod)⁺ + CO + 2 e⁻", "eV": {"ωB97M-V": 7.58, "PBE0-D3(BJ)": 7.9, "r²SCAN-D4": 8.14, "B2GP-PLYP-D3(BJ)": 8.26}, "agreement": "They agree on its sign, and span 0.68 eV (9% of ωB97M-V's).", "of_which_eV": {"zero-point": -0.06, "spin–orbit": -0.01}, "dissociation_energy_of_Ru(cod)(CO)⁺_into_these_in_ωB97M-V_eV": 1.48}, {"dissociative ionisation": "e⁻ + Ru(cod)(CO) → Ru(cod) + CO⁺ + 2 e⁻", "eV": {"ωB97M-V": 15.71, "PBE0-D3(BJ)": 15.82, "r²SCAN-D4": 15.88, "B2GP-PLYP-D3(BJ)": 15.95}, "agreement": "They agree on its sign, and span 0.24 eV (2% of ωB97M-V's).", "of_which_eV": {"zero-point": -0.1, "spin–orbit": 0.0}, "dissociation_energy_of_Ru(cod)(CO)⁺_into_these_in_ωB97M-V_eV": 9.62}, {"dissociative attachment": "e⁻ + Ru(cod)(CO) → Ru(cod)⁻ + CO", "eV": {"ωB97M-V": 1.47, "PBE0-D3(BJ)": 1.7, "r²SCAN-D4": 1.87, "B2GP-PLYP-D3(BJ)": 1.81}, "agreement": "They agree on its sign, and span 0.40 eV (27% of ωB97M-V's).", "of_which_eV": {"zero-point": -0.14, "spin–orbit": -0.01}, "dissociation_energy_of_Ru(cod)(CO)⁻_into_these_in_ωB97M-V_eV": 2.29}, {"ion pair": "e⁻ + Ru(cod)(CO) → Ru(cod)⁻ + CO⁺ + e⁻", "eV": {"ωB97M-V": 15.69, "PBE0-D3(BJ)": 15.68, "r²SCAN-D4": 15.7, "B2GP-PLYP-D3(BJ)": 15.84}, "agreement": "They agree on its sign, and span 0.16 eV (1% of ωB97M-V's).", "of_which_eV": {"zero-point": -0.13, "spin–orbit": -0.01}}]}], "notes": ["In ωB97M-V the lowest dissociative ionisation here is e⁻ + Ru(cod)(CO) → Ru(cod)⁺ + CO + 2 e⁻, at 7.58 eV. It's the lowest in the other methods too.", "In ωB97M-V the lowest dissociative attachment here is e⁻ + Ru(cod)(CO) → Ru(cod)⁻ + CO, at 1.47 eV. Another is lower in r²SCAN-D4."]}, "structures": [{"species": "Ru(cod)(CO)", "spin": "singlet", "spins_relaxed": ["singlet", "triplet"], "starts_relaxed": {"by the learned potential": 30, "by DFT": 3}, "in_ωB97X-D3(BJ)": {"parts": [{"part": "Ru", "count": 1, "Hirshfeld_charge_e": 0.3}, {"part": "cod", "count": 1, "distances_Å": {"Ru–C": [2.05, 2.094, 2.127, 2.181]}, "Hirshfeld_charge_e": -0.18}, {"part": "CO", "count": 1, "distances_Å": {"Ru–C": 1.897}, "Hirshfeld_charge_e": -0.12}], "angles_degrees": {"C–Ru–cod": [131]}, "zero_point_energy_eV": 5.23, "atoms_Å": "Ru 0.000 0.000 0.000; C 0.855 2.898 -0.111; C -0.546 2.918 -0.739; C -1.257 1.578 -0.563; C -1.234 0.532 -1.548; C -0.461 0.605 -2.855; C 0.988 1.109 -2.680; C 1.570 0.721 -1.331; C 1.478 1.519 -0.177; H 1.517 3.647 -0.587; H 0.780 3.177 0.952; H -0.495 3.176 -1.808; H -1.146 3.713 -0.269; H -2.172 1.651 0.035; H -2.129 -0.103 -1.609; H -1.003 1.226 -3.593; H -0.436 -0.414 -3.276; H 1.616 0.691 -3.482; H 1.036 2.202 -2.806; H 2.357 -0.047 -1.343; H 2.194 1.295 0.631; C -1.399 -0.439 1.203; O -2.268 -0.573 1.944"}}, {"species": "Ru(cod)(CO)⁺", "spin": "doublet", "⟨S²⟩_in_ωB97M-V": 0.75, "spins_relaxed": ["doublet", "quartet"], "starts_relaxed": {"by the learned potential": 28, "by DFT": 3}, "in_ωB97X-D3(BJ)": {"parts": [{"part": "Ru", "count": 1, "Hirshfeld_charge_e": 0.51, "Hirshfeld_spin": 0.98}, {"part": "cod", "count": 1, "distances_Å": {"Ru–C": [2.111, 2.114, 2.261, 2.302]}, "Hirshfeld_charge_e": 0.41, "Hirshfeld_spin": 0.02}, {"part": "CO", "count": 1, "distances_Å": {"Ru–C": 1.934}, "Hirshfeld_charge_e": 0.08, "Hirshfeld_spin": -0.01}], "angles_degrees": {"C–Ru–cod": [137]}, "zero_point_energy_eV": 5.265, "atoms_Å": "Ru 0.000 0.000 0.000; C 1.317 2.660 -0.519; C -0.018 2.760 -1.280; C -0.958 1.586 -1.018; C -1.017 0.406 -1.804; C -0.121 0.071 -2.977; C 1.351 0.479 -2.787; C 1.833 0.278 -1.364; C 1.846 1.247 -0.387; H 2.083 3.293 -1.000; H 1.191 3.066 0.497; H 0.147 2.852 -2.362; H -0.527 3.685 -0.975; H -1.876 1.845 -0.476; H -1.982 -0.117 -1.828; H -0.535 0.536 -3.889; H -0.185 -1.016 -3.143; H 1.979 -0.128 -3.455; H 1.514 1.523 -3.083; H 2.397 -0.643 -1.161; H 2.445 1.042 0.512; C -1.663 -0.625 0.764; O -2.660 -0.963 1.182"}}, {"species": "Ru(cod)(CO)⁻", "spin": "doublet", "⟨S²⟩_in_ωB97M-V": 0.76, "spins_relaxed": ["doublet", "quartet"], "starts_relaxed": {"by the learned potential": 24, "by DFT": 4}, "in_ωB97X-D3(BJ)": {"parts": [{"part": "Ru", "count": 1, "Hirshfeld_charge_e": 0.21, "Hirshfeld_spin": 0.69}, {"part": "cod", "count": 1, "distances_Å": {"Ru–C": [2.09, 2.091, 2.132, 2.133]}, "Hirshfeld_charge_e": -0.83, "Hirshfeld_spin": 0.14}, {"part": "CO", "count": 1, "distances_Å": {"Ru–C": 1.873}, "Hirshfeld_charge_e": -0.39, "Hirshfeld_spin": 0.17}], "angles_degrees": {"C–Ru–cod": [130]}, "zero_point_energy_eV": 5.142, "atoms_Å": "Ru 0.000 0.000 0.000; C 0.621 0.385 -2.972; C 1.541 1.419 -2.286; C 1.573 1.215 -0.772; C 0.735 1.950 0.156; C -0.316 2.941 -0.326; C -1.227 2.359 -1.432; C -1.363 0.836 -1.348; C -0.516 -0.075 -2.067; H 0.245 0.778 -3.944; H 1.224 -0.507 -3.223; H 1.221 2.446 -2.538; H 2.562 1.329 -2.701; H 2.559 0.921 -0.373; H 1.181 2.229 1.123; H 0.145 3.889 -0.680; H -0.940 3.205 0.545; H -2.229 2.816 -1.354; H -0.851 2.644 -2.430; H -2.394 0.499 -1.183; H -0.983 -1.023 -2.380; C -1.464 -0.492 1.060; O -2.463 -0.730 1.635"}}], "notes_on_the_results": {"doubts": ["ωB97M-V lies 0.43 eV outside the other functionals' range for e⁻ + Ru(cod)(CO) → Ru(CO)⁺ + cod + 2 e⁻ (and over 0.3 eV for 2 more thresholds), so the main value is unsure. In smaller compounds of transition metals where it did so, CCSD(T) usually lay towards the others.", "In the reference determinant of B2GP-PLYP-D3(BJ), Ru(CO)⁻ is a mixture of spins (⟨S²⟩ is 1.43, against 0.75 for a pure doublet), which makes B2GP-PLYP-D3(BJ) less sure."]}, "run_times": ["search over shapes, conformers and spins, with the learned potential OrbMol-v2, 2 runs (3 to 23 atoms): 12 to 106 s each on 4 vCPUs (AMD EPYC).", "ωB97X-D3(BJ) relaxations of a neutral species, with its vibrations, and its single points in four functionals and with spin–orbit coupling, and its ions at that structure, its Hartree–Fock orbitals and its dipole in small fields, in PySCF (23 atoms): 2,219 s on 16 vCPUs (AMD EPYC).", "search over the ions' shapes, conformers and spins, with the learned potential OrbMol-v2, 4 runs (3 to 23 atoms): 22 to 144 s each on 4 vCPUs (AMD EPYC).", "ωB97X-D3(BJ) relaxations of a cation, with its vibrations, and its single points in four functionals and with spin–orbit coupling, in PySCF (23 atoms): 1,166 s on 16 vCPUs (AMD EPYC).", "ωB97X-D3(BJ) relaxations of an anion, with its vibrations, and its single points in four functionals and with spin–orbit coupling, in PySCF (23 atoms): 2,350 s on 16 vCPUs (AMD EPYC).", "ωB97X-D3(BJ) relaxations of a neutral species, with its vibrations, and its single points in four functionals and with spin–orbit coupling, and its ions at that structure, its Hartree–Fock orbitals and its dipole in small fields, in PySCF, 2 runs (2 to 3 atoms): 21 to 470 s each on 4 vCPUs (AMD EPYC).", "ωB97X-D3(BJ) relaxations of a cation, with its vibrations, and its single points in four functionals and with spin–orbit coupling, in PySCF, 2 runs (2 to 3 atoms): 26 to 203 s each on 4 vCPUs (AMD EPYC, Intel Xeon).", "ωB97X-D3(BJ) relaxations of an anion, with its vibrations, and its single points in four functionals and with spin–orbit coupling, in PySCF (3 atoms): 444 s on 4 vCPUs (AMD EPYC).", "ωB97X-D3(BJ) relaxations of a neutral species, with its vibrations, and its single points in four functionals and with spin–orbit coupling, and its ions at that structure, its Hartree–Fock orbitals and its dipole in small fields, in PySCF, 2 runs (20 to 21 atoms): 596 to 1,356 s each on 8 vCPUs (AMD EPYC, Intel Xeon).", "ωB97X-D3(BJ) relaxations of a cation, with its vibrations, and its single points in four functionals and with spin–orbit coupling, in PySCF, 2 runs (20 to 21 atoms): 1,053 to 1,406 s each on 8 vCPUs (AMD EPYC).", "ωB97X-D3(BJ) relaxations of an anion, in PySCF (20 atoms): 167 s on 8 vCPUs (AMD EPYC).", "ωB97X-D3(BJ) relaxations of an anion, with its vibrations, and its single points in four functionals and with spin–orbit coupling, in PySCF (21 atoms): 2,339 s on 8 vCPUs (AMD EPYC).", "ωB97X-D3(BJ) relaxations of an anion, in PySCF (2 atoms): 14 s on 4 vCPUs (AMD EPYC)."]}